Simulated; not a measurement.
{"formula": "Pt0.5Rh0.5", "space_group": "Fm-3m", "property": "random alloy", "of": {"alloy": "Pt1-xRhx", "x": 0.5}, "method": {"name": "r²SCAN on a special quasirandom cell of 60 atoms, at 0 K and without the entropy of mixing", "program": "The DFT code, and icet 4.0 for the arrangement", "known_error": "In our tests on six alloys of two metals, the mixing energy missed the measured or fitted one by 17 meV per atom on average, and by 48 in Cu–Au."}, "notes": ["Neither end member was found to have moments, and the cell was calculated without spin.", "The distances are means over each shared site's 12 nearest atoms.", "The formation energy is relative to fcc Pt and fcc Rh."], "values": {"mixing_energy_meV_per_atom": -15.6, "interaction_parameter_eV_per_shared_site": -0.062, "formation_energy_eV_per_atom": -0.016, "density_g_per_cm3": 17.05, "volume_Å3_per_atom": 14.51, "volume_above_vegards_law_percent": 0.1, "mean_nearest_neighbour_distances_Å": {"Pt–Pt": 2.76, "Pt–Rh": 2.74, "Rh–Rh": 2.72}}, "structure": {"cell": {"a": 3.872}, "sites": [[{"Pt": 0.5, "Rh": 0.5}, "4a", 0, 0, 0]], "relaxed_in": "r²SCAN", "starting_structure": "one between the relaxed Pt and Rh, both begun in the structure of Pt, which is a measured one from the Crystallography Open Database"}, "ground_state": {"method": "r²SCAN", "program": "dft", "energy_above_hull_meV_per_atom": 15}, "notes_on_the_results": {"notes": ["Among measured and predicted phases the hull is of RhPt (I4_1/amd), and lies 31 meV per atom below the end members in this structure, from which the mixing energy is taken.", "The mixing energy takes the end members on the cell's own k-points, and would be −16.4 meV per atom with them on their usual meshes. In our tests on small cells of metals, the k-points left errors of up to 4 meV per atom in the mixing energy.", "The structure is the supercell's average, in Pt's symmetry, and the atoms lie up to 0.07 Å from its sites. A learned potential took the relaxation's first steps, and DFT finished it.", "The crystal lies 15 meV per atom above another structure of this formula, one from Alexandria in space group I4_1/amd. That structure has a formation energy of −0.029 eV per atom and 14.5 Å³ per atom, and is listed with 4 atoms in its primitive cell. On its own mesh of k-points, that structure's gap is zero in r²SCAN."]}, "run_times": {"this_property": ["r²SCAN single point, 14 runs: from 1 s (1 atom, 15×15×15 k-mesh, light settings) to 25 s (1 atom, 7,200 k-points) on 4 vCPUs, summing to 1.9 min.", "r²SCAN single point (60 atoms, 120 k-points): 16 min on 16 vCPUs (AMD EPYC).", "r²SCAN relaxation, 7 runs (1 atom): from 3 s (14×14×14 k-mesh, 2 steps) to 12 s (2,000 k-points, spin-polarised, 6 steps) on 4 vCPUs, summing to 47 s.", "r²SCAN relaxation (60 atoms, 48 k-points, 5 steps): 33 min on 16 vCPUs (Intel Xeon).", "r²SCAN single point with band energies, 2 runs (1 atom): 2 s (14×14×14 k-mesh, bands at 376 k-points) and 3 s (15×15×15 k-mesh, bands at 413 k-points) on 4 vCPUs.", "r²SCAN single point with density of states (1 atom, 21×21×21 k-mesh): 3 s on 4 vCPUs (Intel Xeon).", "r²SCAN+SOC single point with density of states (1 atom, 21×21×21 k-mesh): 9 s on 4 vCPUs (Intel Xeon).", "The learned potential PET-MAD, first guess at the structure, which DFT may not use (1 atom): 12 s on 4 vCPUs (Intel Xeon).", "The learned potential PET-MAD, relaxations of the shaken end members, with the choice of their supercell (60 atoms): 56 s on 4 vCPUs (Intel Xeon).", "icet and the learned potential PET-MAD, search for a special quasirandom structure, and its relaxation to start DFT from (60 atoms): 24 s on 4 vCPUs (Intel Xeon).", "Together these used 14 vCPU-hours.", "Of these, the runs added for a random alloy's supercell used 14 vCPU-hours.", "Its runs, timed or not, include those on its pure end members."]}}